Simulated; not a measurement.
{"formula": "BaGa2As2", "space_group": "P2_1/c", "property": "phonon spectrum", "method": {"name": "harmonic phonons by finite displacements in r²SCAN+rVV10", "program": "The DFT code for the forces and phonopy 4.13 for the interpolation, with our own scripts for the force constants and sums", "known_error": "In our tests of r²SCAN on insulators without moments, the highest optical frequency at Γ, without any longitudinal shift, was typically 1.3% from the measured one (91 crystals) and the entropy at 298 K 1.2% (62), with nine in ten within about 6 and 4%, but one soft polar mode was 30% too low."}, "notes": ["The force constants are from frozen waves at 8 distinct wavevectors, on a superlattice that is at least 14 Å across.", "The LO–TO splitting is from Born charges and ε∞ found by perturbation theory with r²SCAN.", "The sums over the modes are given whether or not the crystal survives to each temperature, and leave out anharmonicity and thermal expansion.", "An instability between the calculated wavevectors could be missed, as could a weak one to a uniform strain.", "The Debye temperature is that of a Debye spectrum with the same mean frequency, and can lie far from the usual one, which rests on the sound waves.", "The dispersion's lines are in the reciprocal axes of the conventional cell, and run from Γ up to the wave that doubles the primitive cell. A point with * is interpolated, which is least sure for the lowest branches, and can make a real mode imaginary. At ζ = 0 the longitudinal modes have their shift for that direction.", "Wavevectors q are in the reciprocal axes of the conventional cell.", "The remaining notes are on the crystal's structure and ground state.", "The gap in r²SCAN+rVV10 is typically 20 to 30% too narrow, by our tests."], "caution": "The crystal's structure or ground state is in some doubt; see the notes after the results.", "values": {"has_imaginary_modes": false, "highest_frequency_cm-1": 257, "optical_frequencies_at_gamma_cm-1": [41, 46, 57, 65, 66, 70, 72, 72, 79, 80, 85, 87, 91, 91, 92, 92, 97, 99, 99, 107, 107, 110, 111, 113, 116, 119, 124, 124, 130, 149, 154, 158, 163, 172, 175, 176, 176, 189, 189, 191, 199, 203, 204, 205, 208, 210, 211, 214, 217, 219, 222, 222, 224, 245, 254, 255, 257], "frequencies_at_zone_boundary_cm-1": {"q = (1/2, 0, 1/2)": [27, 27, 46, 46, 54, 54, 56, 56, 64, 64, 77, 77, 86, 86, 89, 89, 92, 92, 98, 98, 101, 101, 102, 102, 109, 109, 114, 114, 123, 123, 136, 136, 151, 151, 165, 165, 166, 166, 177, 177, 190, 190, 194, 194, 199, 199, 204, 204, 213, 213, 216, 216, 223, 223, 233, 233, 250, 250, 255, 255], "q = (0, 1/2, 0)": [32, 32, 46, 46, 54, 54, 62, 62, 68, 68, 76, 76, 80, 80, 87, 87, 88, 88, 91, 91, 97, 97, 107, 107, 109, 109, 115, 115, 123, 123, 128, 128, 157, 157, 162, 162, 178, 178, 178, 178, 187, 187, 197, 197, 202, 202, 212, 212, 213, 213, 215, 215, 221, 221, 224, 224, 249, 249, 257, 257], "q = (1/2, 1/2, 0)": [41, 41, 52, 52, 58, 58, 62, 62, 67, 67, 68, 68, 81, 81, 89, 89, 93, 93, 96, 96, 99, 99, 106, 106, 110, 110, 114, 114, 122, 122, 130, 130, 156, 156, 159, 159, 172, 172, 178, 178, 187, 187, 195, 195, 200, 200, 208, 208, 212, 212, 216, 216, 219, 219, 230, 230, 249, 249, 257, 257], "q = (0, 1/2, 1/2)": [42, 42, 49, 49, 58, 58, 62, 62, 65, 65, 74, 74, 82, 82, 85, 85, 88, 88, 96, 96, 105, 105, 110, 110, 111, 111, 116, 116, 120, 120, 130, 130, 149, 149, 163, 163, 173, 173, 174, 174, 188, 188, 192, 192, 203, 203, 203, 203, 214, 214, 219, 219, 227, 227, 227, 227, 252, 252, 254, 254], "q = (1/2, 1/2, 1/2)": [45, 45, 46, 46, 59, 59, 59, 59, 64, 64, 68, 68, 77, 77, 81, 81, 94, 94, 95, 95, 102, 102, 112, 112, 112, 112, 114, 114, 122, 122, 133, 133, 152, 152, 164, 164, 173, 173, 176, 176, 187, 187, 192, 192, 202, 202, 202, 202, 216, 216, 217, 217, 223, 223, 228, 228, 252, 252, 254, 254], "q = (1/2, 0, 0)": [49, 50, 56, 58, 60, 62, 64, 64, 68, 70, 71, 72, 74, 75, 82, 83, 86, 87, 91, 96, 98, 99, 110, 112, 112, 114, 116, 118, 121, 121, 123, 133, 152, 153, 159, 165, 172, 173, 175, 179, 189, 190, 191, 196, 203, 204, 204, 205, 211, 212, 213, 215, 221, 224, 227, 230, 246, 255, 255, 257], "q = (0, 0, 1/2)": [54, 54, 55, 55, 58, 58, 67, 67, 68, 68, 72, 72, 77, 77, 83, 83, 85, 85, 89, 89, 98, 98, 106, 106, 113, 113, 120, 120, 121, 121, 133, 133, 150, 150, 164, 164, 166, 166, 177, 177, 192, 192, 193, 193, 199, 199, 205, 205, 214, 214, 218, 218, 222, 222, 232, 232, 250, 250, 255, 255]}, "dispersion_cm-1": {"(ζ, 0, 0)": {"ζ = 0": [0, 0, 0, 41, 46, 57, 65, 66, 70, 72, 73, 79, 80, 85, 87, 91, 91, 92, 97, 99, 99, 107, 107, 107, 110, 112, 116, 119, 124, 125, 125, 130, 149, 154, 158, 163, 172, 175, 176, 176, 189, 189, 191, 199, 203, 204, 205, 208, 210, 211, 214, 217, 222, 222, 224, 230, 246, 254, 255, 257], "ζ = 1/4*": [29, 30, 40, 50, 54, 58, 64, 66, 68, 69, 72, 76, 79, 79, 87, 88, 89, 91, 94, 97, 99, 106, 110, 110, 113, 113, 114, 117, 120, 124, 125, 131, 151, 153, 159, 164, 172, 174, 175, 178, 189, 189, 191, 198, 203, 204, 205, 208, 209, 212, 214, 215, 221, 224, 225, 230, 246, 254, 255, 257], "ζ = 1/2": [49, 50, 56, 58, 60, 62, 64, 64, 68, 70, 71, 72, 74, 75, 82, 83, 86, 87, 91, 96, 98, 99, 110, 112, 112, 114, 116, 118, 121, 121, 123, 133, 152, 153, 159, 165, 172, 173, 175, 179, 189, 190, 191, 196, 203, 204, 204, 205, 211, 212, 213, 215, 221, 224, 227, 230, 246, 255, 255, 257]}, "(0, ζ, 0)": {"ζ = 0": [0, 0, 0, 41, 46, 58, 65, 66, 70, 72, 72, 79, 81, 85, 87, 91, 92, 92, 92, 97, 99, 99, 107, 107, 110, 111, 113, 116, 119, 124, 125, 130, 149, 154, 163, 170, 172, 175, 176, 187, 189, 191, 192, 199, 203, 205, 206, 210, 211, 214, 216, 217, 219, 222, 224, 225, 245, 254, 255, 257], "ζ = 1/4*": [17, 24, 29, 44, 50, 56, 63, 66, 70, 71, 72, 77, 79, 85, 88, 89, 90, 91, 92, 92, 97, 100, 102, 108, 110, 113, 114, 115, 117, 125, 128, 129, 149, 158, 163, 164, 175, 176, 178, 184, 188, 189, 195, 199, 202, 203, 209, 211, 211, 214, 215, 217, 219, 223, 224, 224, 246, 252, 256, 257], "ζ = 1/2": [32, 32, 46, 46, 54, 54, 62, 62, 68, 68, 76, 76, 80, 80, 87, 87, 88, 88, 91, 91, 97, 97, 107, 107, 109, 109, 115, 115, 123, 123, 128, 128, 157, 157, 162, 162, 178, 178, 178, 178, 187, 187, 197, 197, 202, 202, 212, 212, 213, 213, 215, 215, 221, 221, 224, 224, 249, 249, 257, 257]}, "(0, 0, ζ)": {"ζ = 0": [0, 0, 0, 41, 46, 57, 65, 66, 70, 72, 72, 79, 80, 87, 88, 91, 91, 92, 97, 99, 99, 99, 107, 107, 110, 111, 113, 116, 120, 124, 125, 130, 149, 154, 158, 163, 172, 175, 176, 177, 189, 191, 196, 199, 203, 204, 205, 208, 211, 214, 214, 219, 222, 222, 224, 235, 246, 254, 255, 257], "ζ = 1/4*": [31, 32, 44, 47, 54, 56, 64, 65, 69, 73, 74, 75, 78, 84, 85, 85, 89, 89, 91, 94, 94, 100, 107, 109, 110, 115, 116, 121, 122, 124, 126, 132, 148, 151, 162, 162, 170, 171, 176, 177, 190, 191, 195, 197, 200, 204, 205, 206, 211, 214, 216, 218, 221, 223, 227, 234, 247, 254, 255, 256], "ζ = 1/2": [54, 54, 55, 55, 58, 58, 67, 67, 68, 68, 72, 72, 77, 77, 83, 83, 85, 85, 89, 89, 98, 98, 106, 106, 113, 113, 120, 120, 121, 121, 133, 133, 150, 150, 164, 164, 166, 166, 177, 177, 192, 192, 193, 193, 199, 199, 205, 205, 214, 214, 218, 218, 222, 222, 232, 232, 250, 250, 255, 255]}}, "density_of_states": {"bin_width_cm-1": 20, "percent_of_modes": [0, 2, 8, 11, 13, 12, 7, 3, 10, 7, 13, 6, 7]}, "mean_frequency_cm-1": 141, "mean_frequency_by_element_cm-1": {"Ba": 79, "Ga": 159, "As": 153}, "debye_temperature_of_the_mean_frequency_K": 270, "widest_gap_cm-1": 12, "branch_groups": [{"branches": 32, "range_cm-1": [0, 136], "kinetic_energy_percent": {"Ba": 36, "Ga": 34, "As": 30}}, {"branches": 24, "range_cm-1": [148, 235], "kinetic_energy_percent": {"As": 57, "Ga": 41}}, {"branches": 4, "range_cm-1": [245, 257], "kinetic_energy_percent": {"Ga": 81, "As": 19}}], "zero_point_energy_meV_per_atom": 26.2, "vibrational_free_energy_meV_per_atom": {"50 K": 25, "100 K": 20, "200 K": -3, "298 K": -38, "600 K": -187, "1000 K": -445}, "vibrational_entropy_J_per_K_mol_atoms": {"50 K": 5.4, "100 K": 14.8, "200 K": 29.0, "298 K": 38.3, "600 K": 55.3, "1000 K": 68.0}, "isochoric_heat_capacity_J_per_K_mol_atoms": {"50 K": 9.5, "100 K": 17.6, "200 K": 22.6, "298 K": 23.8, "600 K": 24.7, "1000 K": 24.8}, "isochoric_specific_heat_at_298_K_J_per_g_K": 0.279, "mean_on_site_force_constant_N_per_m": {"Ba": 57, "Ga": 122, "As": 118}, "rms_displacement_along_one_axis_at_298_K_Å": {"Ba": 0.113, "Ga": 0.1, "As": 0.098}, "rms_displacement_along_one_axis_at_0_K_Å": {"Ba": 0.042, "Ga": 0.044, "As": 0.043}, "rms_displacement_by_axis_at_298_K_Å": {"Ba": {"a": 0.118, "b": 0.114, "c": 0.108}, "Ga": {"a": 0.106, "b": 0.096, "c": 0.096}, "As": {"a": 0.097, "b": 0.099, "c": 0.097}}}, "structure": {"cell": {"a": 7.475, "b": 9.888, "c": 7.627, "beta": 115.39}, "sites": [["Ba", "4e", 0.0867, 0.1009, 0.2808], ["Ga", "4e", 0.4378, 0.0137, 0.7593], ["Ga", "4e", 0.4446, 0.7101, 0.8691], ["As", "4e", 0.2351, 0.6805, 0.0488], ["As", "4e", 0.2881, 0.1106, 0.9695]], "relaxed_in": "r²SCAN+rVV10", "starting_structure": "a measured one from the Crystallography Open Database"}, "ground_state": {"method": "r²SCAN+rVV10", "program": "dft", "energy_above_hull_meV_per_atom": 0, "magnetic_order": "none"}, "notes_on_the_results": {"notes": ["The optical frequencies at Γ are without the shift of the longitudinal modes, which takes none above the highest.", "The zone's boundary is listed only where a wave doubles the cell. The softest mode there has 37% of its kinetic energy on As, 33% on Ba and 30% on Ga. As moves furthest.", "The remaining notes are on the crystal's structure and ground state.", "Learned potentials relaxed some other structures of this formula and put them higher, and DFT didn't calculate them, so one may still be lower."]}, "run_times": {"this_property": ["r²SCAN+rVV10 single point, 139 runs: from 17 s (20 atoms, 64 k-points) to 79 s (40 atoms, 32 k-points) on 16 vCPUs (AMD EPYC), summing to 1.9 h.", "r²SCAN DFPT permittivity and Born charges with their ground state (20 atoms, 45 k-points, 144-point k-mesh for the density and further k-points of its own for the field's response): 4.7 min on 16 vCPUs (AMD EPYC).", "phonopy, phonon spectrum and thermal properties from given force constants (20 atoms): 9 s on 4 vCPUs (Intel Xeon).", "phonopy, phonon density of states from given force constants (20 atoms): 3 s on 4 vCPUs (Intel Xeon).", "phonopy, phonon dispersion from given force constants (20 atoms): 2 s on 4 vCPUs (Intel Xeon).", "Together these used 32 vCPU-hours."]}}